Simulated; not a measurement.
{"formula": "EuDy2S4", "space_group": "Pnma", "property": "Bader charges", "method": {"name": "r²SCAN, with Bader's analysis of the density", "program": "our DFT code", "known_error": "In our tests on ten compounds of lanthanides with 4f in the core, our DFT code's charge on the lanthanide was 0.03 to 0.08 e higher than VASP's, and no other element's differed by more."}, "notes": ["Sites are numbered by element in the order of the structure's list, and are given only where an element's atoms differ by 0.05 e or more.", "A Bader charge is not an oxidation state: in a salt it's usually smaller, and in an alloy it also counts how the atoms share the space.", "Our own script averages the atoms' charges, and gives any maximum of the density on a bond between two like atoms of a non-metal or metalloid to those atoms.", "The remaining notes are on the crystal's structure and ground state.", "Dy is calculated as trivalent, with its 4f electrons held in the core, so their moment and levels are left out. Its PAW file is pslibrary's, regenerated with an added f projector that was set by agreement with VASP.", "r²SCAN can make the volume of a compound of divalent Eu 5% too small.", "r²SCAN puts europium's filled 4f states too high, so the real gap may be much wider than r²SCAN's.", "r²SCAN can choose the wrong magnetic order, or give one to a crystal that really has none."], "caution": "The crystal's structure or ground state is in some doubt; see the notes after the results.", "structure": {"cell": {"a": 11.885, "b": 3.965, "c": 14.248}, "sites": [["Eu", "4c", 0.2432, 0.25, 0.1617], ["Dy", "4c", 0.0693, 0.25, 0.3896], ["Dy", "4c", 0.0813, 0.25, 0.8994], ["S", "4c", 0.0869, 0.25, 0.5797], ["S", "4c", 0.2919, 0.25, 0.8212], ["S", "4c", 0.3673, 0.25, 0.5281], ["S", "4c", 0.478, 0.25, 0.2843]], "relaxed_in": "r²SCAN", "starting_structure": "a calculated one from the Materials Project"}, "values": {"mean_charges_e": {"Eu": 1.54, "Dy": 1.96, "S": -1.36}, "charges_of_unlike_sites_e": {"S1": -1.36, "S2": -1.38, "S3": -1.38, "S4": -1.33}, "mean_basin_volumes_Å3": {"Eu": 20.1, "Dy": 15.6, "S": 29.1}}, "ground_state": {"method": "r²SCAN", "program": "our DFT code", "energy_above_hull_meV_per_atom": 0, "magnetic_order_without_the_4f_moments_of_Dy": "antiferromagnetic", "kind_of_order_is_decided_in_this_method": false}, "notes_on_the_results": {"notes": ["The remaining notes are on the crystal's structure and ground state.", "Learned potentials relaxed some other structures of this formula and put them higher, and DFT didn't calculate them, so one may still be lower.", "The magnetic order is undecided, since the lowest states are too close to rank with confidence."]}, "run_times": {"this_property": ["Our DFT code, r²SCAN single point with Bader charges (28 atoms, 56 k-points, spin-polarised): 1.7 min on 16 vCPUs (AMD EPYC)."]}}